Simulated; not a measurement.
{"series": "water at one passivated site (at H113, a dangling bond on Si, backed by three O) in a stack of SiO₂ on strained Si₀.₅Ge₀.₅(001), by the passivant", "what_changes": "the passivant", "about": "These values are gathered from the members' own records, and the series may have further members that aren't given here. A pair of members is compared in the methods that have both. The methods disagree on it if two put it in opposite orders, each by more than any stated margin, and it's otherwise too close to tell if one is within that margin. Signs are counted likewise. A percentage is null where the mean size is within the margin. Agreement between methods doesn't show that they're right.", "quantities": [{"quantity": "the barrier from the start, in eV", "methods_and_checks": [{"for": ["Cl", "F"], "about": "Plane-wave PAW DFT, with waves that fade out about a cutoff of 510 eV and end at 561, the one k-point (¼, ¼, ¼) and 0.01 eV of Gaussian smearing. A learned potential proposed each route, and r²SCAN and HSE06 each relaxed its ends and its elastic band, unless a member's note says otherwise. The other hybrids are single points on HSE06's path, and the other functionals on r²SCAN's. Each member has its own lowest route, so the partner atoms can differ, as well as what the series changes. A route has a start and an end. Each is this route's own local minimum, with the reactants or the products side by side, and their lowest form can lie well under it. A site alone was relaxed once from the clean stack's structure, with no search for lower forms. Against 10 measured activation energies of H₂'s reaction with dangling bonds and of the H's loss, with zero-point terms, HSE06 was 0.35 eV off on average (16% of their size). That missed our marks, but beat predicting no change between like cases. The others' mean misses were: HISS 0.36 eV (17%), r²SCAN 0.39 eV (18%). At the Si and Ge of a channel, its barriers counted from H₂ in the gas were on average 0.33 eV too low (21%), and its energies to free an H atom 0.48 eV too high (18%). Some of the measured barriers count from H₂ dissolved in the oxide, which could move that first error by 0.1 eV (6%) either way. Those are all in Si, SiGe, SiC or SiO₂, and no other material's, passivant's or step's energy was checked. On SiO₂ on strained Si₀.₅Ge₀.₅(001): The disorder of so small a cell leaves a built-in field of about 0.5 V/nm in the film, in HSE06, which shifts its levels with depth."}, {"for": ["H"], "about": "Plane-wave PAW DFT, with waves that fade out about a cutoff of 510 eV and end at 561, the one k-point (¼, ¼, ¼) and 0.01 eV of Gaussian smearing. A learned potential proposed each route, and r²SCAN and HSE06 each relaxed its ends and its elastic band, unless a member's note says otherwise. The other hybrids are single points on HSE06's path, and the other functionals on r²SCAN's. Each member has its own lowest route, so the partner atoms can differ, as well as what the series changes. A route has a start and an end. Each is this route's own local minimum, with the reactants or the products side by side, and their lowest form can lie well under it. Against 10 measured activation energies of H₂'s reaction with dangling bonds and of the H's loss, with zero-point terms, HSE06 was 0.35 eV off on average (16% of their size). That missed our marks, but beat predicting no change between like cases. The others' mean misses were: HISS 0.36 eV (17%), r²SCAN 0.39 eV (18%). At the Si and Ge of a channel, its barriers counted from H₂ in the gas were on average 0.33 eV too low (21%), and its energies to free an H atom 0.48 eV too high (18%). Some of the measured barriers count from H₂ dissolved in the oxide, which could move that first error by 0.1 eV (6%) either way. Those are all in Si, SiGe, SiC or SiO₂, and no other material's, passivant's or step's energy was checked. On SiO₂ on strained Si₀.₅Ge₀.₅(001): The disorder of so small a cell leaves a built-in field of about 0.5 V/nm in the film, in HSE06, which shifts its levels with depth."}], "members": [{"member": "Cl", "note": "In r²SCAN another route's start, with the reactants placed otherwise, lies 0.06 eV under this one's, so the barrier from there is that much higher.", "HSE06": 1.1, "HISS": 1.21, "r²SCAN": 1.14, "r²SCAN+rVV10": 1.13, "RPBE": 0.99}, {"member": "F", "note": "In r²SCAN another route's end, with the products placed otherwise, lies 0.22 eV under this one's, so the barrier from there is that much higher.", "HSE06": 1.29, "HISS": 1.4, "r²SCAN": 1.27, "r²SCAN+rVV10": 1.25, "RPBE": 1.23}, {"member": "H", "note": "In HSE06 and r²SCAN the program warned that an end may lie above its minimum, which would make the barrier from it too low. In r²SCAN another route's end, with the products placed otherwise, lies 0.13 eV under this one's, so the barrier from there is that much higher.", "HSE06": 1.55, "HISS": 1.7, "r²SCAN": 1.51, "r²SCAN+rVV10": 1.5, "RPBE": 1.4}], "agreement": {"margin": 0.05, "all methods": {"on_each_member's_sign": {"agree": 3, "disagree": 0}, "on_each_pair's_order": {"agree": 3, "disagree": 0}}, "HISS against HSE06": {"on_each_member's_sign": {"agree": 3, "disagree": 0}, "on_each_pair's_order": {"agree": 3, "disagree": 0}, "mean_difference": 0.123, "mean_absolute_difference_as_percent_of_the_mean_size": 9.4, "mean_absolute_difference_in_changes_between_members_as_percent_of_their_mean_size": 8.9}, "r²SCAN against HSE06": {"on_each_member's_sign": {"agree": 3, "disagree": 0}, "on_each_pair's_order": {"agree": 3, "disagree": 0}, "mean_difference": -0.00667, "mean_absolute_difference_as_percent_of_the_mean_size": 2.5, "mean_absolute_difference_in_changes_between_members_as_percent_of_their_mean_size": 17.8}, "r²SCAN+rVV10 against HSE06": {"on_each_member's_sign": {"agree": 3, "disagree": 0}, "on_each_pair's_order": {"agree": 3, "disagree": 0}, "mean_difference": -0.02, "mean_absolute_difference_as_percent_of_the_mean_size": 3.0, "mean_absolute_difference_in_changes_between_members_as_percent_of_their_mean_size": 17.8}, "RPBE against HSE06": {"on_each_member's_sign": {"agree": 3, "disagree": 0}, "on_each_pair's_order": {"agree": 3, "disagree": 0}, "mean_difference": -0.107, "mean_absolute_difference_as_percent_of_the_mean_size": 8.1, "mean_absolute_difference_in_changes_between_members_as_percent_of_their_mean_size": 20.0}}}, {"quantity": "the reverse barrier, in eV", "methods_and_checks": [{"for": ["Cl", "F"], "about": "Plane-wave PAW DFT, with waves that fade out about a cutoff of 510 eV and end at 561, the one k-point (¼, ¼, ¼) and 0.01 eV of Gaussian smearing. A learned potential proposed each route, and r²SCAN and HSE06 each relaxed its ends and its elastic band, unless a member's note says otherwise. The other hybrids are single points on HSE06's path, and the other functionals on r²SCAN's. Each member has its own lowest route, so the partner atoms can differ, as well as what the series changes. A route has a start and an end. Each is this route's own local minimum, with the reactants or the products side by side, and their lowest form can lie well under it. A site alone was relaxed once from the clean stack's structure, with no search for lower forms. Against 10 measured activation energies of H₂'s reaction with dangling bonds and of the H's loss, with zero-point terms, HSE06 was 0.35 eV off on average (16% of their size). That missed our marks, but beat predicting no change between like cases. The others' mean misses were: HISS 0.36 eV (17%), r²SCAN 0.39 eV (18%). At the Si and Ge of a channel, its barriers counted from H₂ in the gas were on average 0.33 eV too low (21%), and its energies to free an H atom 0.48 eV too high (18%). Some of the measured barriers count from H₂ dissolved in the oxide, which could move that first error by 0.1 eV (6%) either way. Those are all in Si, SiGe, SiC or SiO₂, and no other material's, passivant's or step's energy was checked. On SiO₂ on strained Si₀.₅Ge₀.₅(001): The disorder of so small a cell leaves a built-in field of about 0.5 V/nm in the film, in HSE06, which shifts its levels with depth."}, {"for": ["H"], "about": "Plane-wave PAW DFT, with waves that fade out about a cutoff of 510 eV and end at 561, the one k-point (¼, ¼, ¼) and 0.01 eV of Gaussian smearing. A learned potential proposed each route, and r²SCAN and HSE06 each relaxed its ends and its elastic band, unless a member's note says otherwise. The other hybrids are single points on HSE06's path, and the other functionals on r²SCAN's. Each member has its own lowest route, so the partner atoms can differ, as well as what the series changes. A route has a start and an end. Each is this route's own local minimum, with the reactants or the products side by side, and their lowest form can lie well under it. Against 10 measured activation energies of H₂'s reaction with dangling bonds and of the H's loss, with zero-point terms, HSE06 was 0.35 eV off on average (16% of their size). That missed our marks, but beat predicting no change between like cases. The others' mean misses were: HISS 0.36 eV (17%), r²SCAN 0.39 eV (18%). At the Si and Ge of a channel, its barriers counted from H₂ in the gas were on average 0.33 eV too low (21%), and its energies to free an H atom 0.48 eV too high (18%). Some of the measured barriers count from H₂ dissolved in the oxide, which could move that first error by 0.1 eV (6%) either way. Those are all in Si, SiGe, SiC or SiO₂, and no other material's, passivant's or step's energy was checked. On SiO₂ on strained Si₀.₅Ge₀.₅(001): The disorder of so small a cell leaves a built-in field of about 0.5 V/nm in the film, in HSE06, which shifts its levels with depth."}], "members": [{"member": "Cl", "note": "In r²SCAN another route's start, with the reactants placed otherwise, lies 0.06 eV under this one's, so the barrier from there is that much higher.", "HSE06": 1.34, "HISS": 1.46, "r²SCAN": 1.34, "r²SCAN+rVV10": 1.31, "RPBE": 1.25}, {"member": "F", "note": "In r²SCAN another route's end, with the products placed otherwise, lies 0.22 eV under this one's, so the barrier from there is that much higher.", "HSE06": 0.61, "HISS": 0.7, "r²SCAN": 0.63, "r²SCAN+rVV10": 0.64, "RPBE": 0.48}, {"member": "H", "note": "In HSE06 and r²SCAN the program warned that an end may lie above its minimum, which would make the barrier from it too low. In r²SCAN another route's end, with the products placed otherwise, lies 0.13 eV under this one's, so the barrier from there is that much higher.", "HSE06": 1.93, "HISS": 2.11, "r²SCAN": 2.0, "r²SCAN+rVV10": 2.0, "RPBE": 1.81}], "agreement": {"margin": 0.05, "all methods": {"on_each_member's_sign": {"agree": 3, "disagree": 0}, "on_each_pair's_order": {"agree": 3, "disagree": 0}}, "HISS against HSE06": {"on_each_member's_sign": {"agree": 3, "disagree": 0}, "on_each_pair's_order": {"agree": 3, "disagree": 0}, "mean_difference": 0.13, "mean_absolute_difference_as_percent_of_the_mean_size": 10.1, "mean_absolute_difference_in_changes_between_members_as_percent_of_their_mean_size": 6.8}, "r²SCAN against HSE06": {"on_each_member's_sign": {"agree": 3, "disagree": 0}, "on_each_pair's_order": {"agree": 3, "disagree": 0}, "mean_difference": 0.03, "mean_absolute_difference_as_percent_of_the_mean_size": 2.3, "mean_absolute_difference_in_changes_between_members_as_percent_of_their_mean_size": 5.3}, "r²SCAN+rVV10 against HSE06": {"on_each_member's_sign": {"agree": 3, "disagree": 0}, "on_each_pair's_order": {"agree": 3, "disagree": 0}, "mean_difference": 0.0233, "mean_absolute_difference_as_percent_of_the_mean_size": 3.4, "mean_absolute_difference_in_changes_between_members_as_percent_of_their_mean_size": 7.6}, "RPBE against HSE06": {"on_each_member's_sign": {"agree": 3, "disagree": 0}, "on_each_pair's_order": {"agree": 3, "disagree": 0}, "mean_difference": -0.113, "mean_absolute_difference_as_percent_of_the_mean_size": 8.8, "mean_absolute_difference_in_changes_between_members_as_percent_of_their_mean_size": 3.0}}}, {"quantity": "the reaction energy, in eV", "methods_and_checks": [{"for": ["Cl", "F"], "about": "Plane-wave PAW DFT, with waves that fade out about a cutoff of 510 eV and end at 561, the one k-point (¼, ¼, ¼) and 0.01 eV of Gaussian smearing. A learned potential proposed each route, and r²SCAN and HSE06 each relaxed its ends and its elastic band, unless a member's note says otherwise. The other hybrids are single points on HSE06's path, and the other functionals on r²SCAN's. Each member has its own lowest route, so the partner atoms can differ, as well as what the series changes. A route has a start and an end. Each is this route's own local minimum, with the reactants or the products side by side, and their lowest form can lie well under it. A site alone was relaxed once from the clean stack's structure, with no search for lower forms. Against 10 measured activation energies of H₂'s reaction with dangling bonds and of the H's loss, with zero-point terms, HSE06 was 0.35 eV off on average (16% of their size). That missed our marks, but beat predicting no change between like cases. The others' mean misses were: HISS 0.36 eV (17%), r²SCAN 0.39 eV (18%). At the Si and Ge of a channel, its barriers counted from H₂ in the gas were on average 0.33 eV too low (21%), and its energies to free an H atom 0.48 eV too high (18%). Some of the measured barriers count from H₂ dissolved in the oxide, which could move that first error by 0.1 eV (6%) either way. Those are all in Si, SiGe, SiC or SiO₂, and no other material's, passivant's or step's energy was checked. On SiO₂ on strained Si₀.₅Ge₀.₅(001): The disorder of so small a cell leaves a built-in field of about 0.5 V/nm in the film, in HSE06, which shifts its levels with depth."}, {"for": ["H"], "about": "Plane-wave PAW DFT, with waves that fade out about a cutoff of 510 eV and end at 561, the one k-point (¼, ¼, ¼) and 0.01 eV of Gaussian smearing. A learned potential proposed each route, and r²SCAN and HSE06 each relaxed its ends and its elastic band, unless a member's note says otherwise. The other hybrids are single points on HSE06's path, and the other functionals on r²SCAN's. Each member has its own lowest route, so the partner atoms can differ, as well as what the series changes. A route has a start and an end. Each is this route's own local minimum, with the reactants or the products side by side, and their lowest form can lie well under it. Against 10 measured activation energies of H₂'s reaction with dangling bonds and of the H's loss, with zero-point terms, HSE06 was 0.35 eV off on average (16% of their size). That missed our marks, but beat predicting no change between like cases. The others' mean misses were: HISS 0.36 eV (17%), r²SCAN 0.39 eV (18%). At the Si and Ge of a channel, its barriers counted from H₂ in the gas were on average 0.33 eV too low (21%), and its energies to free an H atom 0.48 eV too high (18%). Some of the measured barriers count from H₂ dissolved in the oxide, which could move that first error by 0.1 eV (6%) either way. Those are all in Si, SiGe, SiC or SiO₂, and no other material's, passivant's or step's energy was checked. On SiO₂ on strained Si₀.₅Ge₀.₅(001): The disorder of so small a cell leaves a built-in field of about 0.5 V/nm in the film, in HSE06, which shifts its levels with depth."}], "members": [{"member": "Cl", "note": "In r²SCAN another route's start, with the reactants placed otherwise, lies 0.06 eV under this one's, so the barrier from there is that much higher.", "HSE06": -0.24, "HISS": -0.25, "r²SCAN": -0.2, "r²SCAN+rVV10": -0.18, "RPBE": -0.26}, {"member": "F", "note": "In r²SCAN another route's end, with the products placed otherwise, lies 0.22 eV under this one's, so the barrier from there is that much higher.", "HSE06": 0.68, "HISS": 0.69, "r²SCAN": 0.64, "r²SCAN+rVV10": 0.61, "RPBE": 0.75}, {"member": "H", "note": "In HSE06 and r²SCAN the program warned that an end may lie above its minimum, which would make the barrier from it too low. In r²SCAN another route's end, with the products placed otherwise, lies 0.13 eV under this one's, so the barrier from there is that much higher.", "HSE06": -0.38, "HISS": -0.42, "r²SCAN": -0.49, "r²SCAN+rVV10": -0.5, "RPBE": -0.41}], "agreement": {"margin": 0.05, "all methods": {"on_each_member's_sign": {"agree": 3, "disagree": 0}, "on_each_pair's_order": {"agree": 3, "disagree": 0}}, "HISS against HSE06": {"on_each_member's_sign": {"agree": 3, "disagree": 0}, "on_each_pair's_order": {"agree": 3, "disagree": 0}, "mean_difference": -0.0133, "mean_absolute_difference_as_percent_of_the_mean_size": 4.6, "mean_absolute_difference_in_changes_between_members_as_percent_of_their_mean_size": 4.7}, "r²SCAN against HSE06": {"on_each_member's_sign": {"agree": 3, "disagree": 0}, "on_each_pair's_order": {"agree": 3, "disagree": 0}, "mean_difference": -0.0367, "mean_absolute_difference_as_percent_of_the_mean_size": 14.6, "mean_absolute_difference_in_changes_between_members_as_percent_of_their_mean_size": 14.2}, "r²SCAN+rVV10 against HSE06": {"on_each_member's_sign": {"agree": 3, "disagree": 0}, "on_each_pair's_order": {"agree": 3, "disagree": 0}, "mean_difference": -0.0433, "mean_absolute_difference_as_percent_of_the_mean_size": 19.2, "mean_absolute_difference_in_changes_between_members_as_percent_of_their_mean_size": 17.0}, "RPBE against HSE06": {"on_each_member's_sign": {"agree": 3, "disagree": 0}, "on_each_pair's_order": {"agree": 3, "disagree": 0}, "mean_difference": 0.00667, "mean_absolute_difference_as_percent_of_the_mean_size": 9.2, "mean_absolute_difference_in_changes_between_members_as_percent_of_their_mean_size": 9.4}}}, {"quantity": "the top's height over the separated reactants, with the site neutral, any molecule in the gas and any carrier at the band edge of Si₀.₅Ge₀.₅, in eV", "methods_and_checks": [{"for": ["Cl", "F"], "about": "Plane-wave PAW DFT, with waves that fade out about a cutoff of 510 eV and end at 561, the one k-point (¼, ¼, ¼) and 0.01 eV of Gaussian smearing. A learned potential proposed each route, and r²SCAN and HSE06 each relaxed its ends and its elastic band, unless a member's note says otherwise. The other hybrids are single points on HSE06's path, and the other functionals on r²SCAN's. Each member has its own lowest route, so the partner atoms can differ, as well as what the series changes. A route has a start and an end. Each is this route's own local minimum, with the reactants or the products side by side, and their lowest form can lie well under it. A site alone was relaxed once from the clean stack's structure, with no search for lower forms. Against 10 measured activation energies of H₂'s reaction with dangling bonds and of the H's loss, with zero-point terms, HSE06 was 0.35 eV off on average (16% of their size). That missed our marks, but beat predicting no change between like cases. The others' mean misses were: HISS 0.36 eV (17%), r²SCAN 0.39 eV (18%). At the Si and Ge of a channel, its barriers counted from H₂ in the gas were on average 0.33 eV too low (21%), and its energies to free an H atom 0.48 eV too high (18%). Some of the measured barriers count from H₂ dissolved in the oxide, which could move that first error by 0.1 eV (6%) either way. Those are all in Si, SiGe, SiC or SiO₂, and no other material's, passivant's or step's energy was checked. On SiO₂ on strained Si₀.₅Ge₀.₅(001): The disorder of so small a cell leaves a built-in field of about 0.5 V/nm in the film, in HSE06, which shifts its levels with depth."}, {"for": ["H"], "about": "Plane-wave PAW DFT, with waves that fade out about a cutoff of 510 eV and end at 561, the one k-point (¼, ¼, ¼) and 0.01 eV of Gaussian smearing. A learned potential proposed each route, and r²SCAN and HSE06 each relaxed its ends and its elastic band, unless a member's note says otherwise. The other hybrids are single points on HSE06's path, and the other functionals on r²SCAN's. Each member has its own lowest route, so the partner atoms can differ, as well as what the series changes. A route has a start and an end. Each is this route's own local minimum, with the reactants or the products side by side, and their lowest form can lie well under it. Against 10 measured activation energies of H₂'s reaction with dangling bonds and of the H's loss, with zero-point terms, HSE06 was 0.35 eV off on average (16% of their size). That missed our marks, but beat predicting no change between like cases. The others' mean misses were: HISS 0.36 eV (17%), r²SCAN 0.39 eV (18%). At the Si and Ge of a channel, its barriers counted from H₂ in the gas were on average 0.33 eV too low (21%), and its energies to free an H atom 0.48 eV too high (18%). Some of the measured barriers count from H₂ dissolved in the oxide, which could move that first error by 0.1 eV (6%) either way. Those are all in Si, SiGe, SiC or SiO₂, and no other material's, passivant's or step's energy was checked. On SiO₂ on strained Si₀.₅Ge₀.₅(001): The disorder of so small a cell leaves a built-in field of about 0.5 V/nm in the film, in HSE06, which shifts its levels with depth."}], "members": [{"member": "Cl", "note": "In r²SCAN another route's start, with the reactants placed otherwise, lies 0.06 eV under this one's, so the barrier from there is that much higher.", "HSE06": 1.21, "HISS": 1.23, "r²SCAN": 1.0, "r²SCAN+rVV10": 0.79, "RPBE": 1.58}, {"member": "F", "note": "In r²SCAN another route's end, with the products placed otherwise, lies 0.22 eV under this one's, so the barrier from there is that much higher.", "HSE06": 1.25, "HISS": 1.28, "r²SCAN": 1.02, "r²SCAN+rVV10": 0.81, "RPBE": 1.58}, {"member": "H", "note": "In HSE06 and r²SCAN the program warned that an end may lie above its minimum, which would make the barrier from it too low. In r²SCAN another route's end, with the products placed otherwise, lies 0.13 eV under this one's, so the barrier from there is that much higher.", "HSE06": 1.43, "HISS": 1.52, "r²SCAN": 1.22, "r²SCAN+rVV10": 1.03, "RPBE": 1.67}], "agreement": {"margin": 0.05, "all methods": {"on_each_member's_sign": {"agree": 3, "disagree": 0}, "on_each_pair's_order": {"agree": 2, "disagree": 0, "too_close_to_tell": 1}}, "HISS against HSE06": {"on_each_member's_sign": {"agree": 3, "disagree": 0}, "on_each_pair's_order": {"agree": 2, "disagree": 0, "too_close_to_tell": 1}, "mean_difference": 0.0467, "mean_absolute_difference_as_percent_of_the_mean_size": 3.6, "mean_absolute_difference_in_changes_between_members_as_percent_of_their_mean_size": 31.8}, "r²SCAN against HSE06": {"on_each_member's_sign": {"agree": 3, "disagree": 0}, "on_each_pair's_order": {"agree": 2, "disagree": 0, "too_close_to_tell": 1}, "mean_difference": -0.217, "mean_absolute_difference_as_percent_of_the_mean_size": 16.7, "mean_absolute_difference_in_changes_between_members_as_percent_of_their_mean_size": 9.1}, "r²SCAN+rVV10 against HSE06": {"on_each_member's_sign": {"agree": 3, "disagree": 0}, "on_each_pair's_order": {"agree": 2, "disagree": 0, "too_close_to_tell": 1}, "mean_difference": -0.42, "mean_absolute_difference_as_percent_of_the_mean_size": 32.4, "mean_absolute_difference_in_changes_between_members_as_percent_of_their_mean_size": 18.2}, "RPBE against HSE06": {"on_each_member's_sign": {"agree": 3, "disagree": 0}, "on_each_pair's_order": {"agree": 2, "disagree": 0, "too_close_to_tell": 1}, "mean_difference": 0.313, "mean_absolute_difference_as_percent_of_the_mean_size": 24.2, "mean_absolute_difference_in_changes_between_members_as_percent_of_their_mean_size": 59.1}}}]}